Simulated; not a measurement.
{"material": "amorphous Hf₅₂Ta₄₈ oxide", "family": "optical oxide films and glasses", "design": {"base": "Ta", "second": "Hf", "second_percent": 52, "third": null, "third_percent": 0, "fourth": null, "fourth_percent": 0}, "nominal_atomic_percent": {"Hf": 16.05, "O": 69.14, "Ta": 14.81}, "method": "One cell of this glass, which learned potentials quenched from the melt and DFT then relaxed. One cell's values scatter about the glass's. Springs kept the hot anions from pairing. So fast a quench leaves more disorder than a real glass has, and the composition may really crystallise or unmix. VASP then calculated the cells in r²SCAN+rVV10 at one k-point, without spin. A learned potential proposes how the ions follow a strain or a field, and directions in which it slides are pinned. That can leave one cell's modulus a fifth too high. The moduli are Voigt's averages, an upper bound. Neighbours are counted within 1.32 times the cation's usual distance to its three nearest anions, and their means are over the cations. The mean bond length averages each kind of bond's median. The formation energy is from the elements' crystals and molecules, with no correction. The electrons' responses are plain r²SCAN's. The spectrum is of independent electrons on a finer mesh, with the empty bands raised by HSE06's shift. Tauc's line is fitted where α is 30,000 to 200,000 per cm, and no gap is given where it ends well below the cells' lowest transitions. The index is at 633 nm, from ε∞ in a finite field, with that spectrum's dispersion.", "check_against_measurements": {"summary": "Against measurements on dense films and bulk glasses of oxides and oxynitrides, this method's mean error, and its root-mean-square error in a change, were: density 1% low and 5% (45 cases); Young's modulus 18% low and 21% (29 cases); index 1% high and 3% (34 cases); dielectric constant κ 3% low and 37% (76 cases); Tauc gap 13% low and 23% (31 cases, and 1 with no value). Over amorphous materials of all sorts, they were 1% high and 2% for 50 bond lengths, and 1% high and 13% for 53 coordination numbers. No formation energy or thermal conductivity was compared.", "properties": {"density": {"bar": "met", "least_change_taken_as_resolved": "12%"}, "Young's modulus": {"bar": "missed, with an error in a change of 21% (23% among films), against a bar of 11% and 64% for predicting no change", "least_change_taken_as_resolved": "26%"}, "refractive index": {"bar": "missed, with an error in a change of 4.1% among films, against a bar of 3.5% and 19% for predicting no change", "least_change_taken_as_resolved": "7%"}, "dielectric constant κ": {"bar": "missed, with an error in a change of 37% (45% among films), against a bar of 15% and 90% for predicting no change", "least_change_taken_as_resolved": "57%"}, "Tauc gap": {"bar": "missed, with an error in a change of 23%, against a bar of 9% and 39% for predicting no change", "least_change_taken_as_resolved": "26%"}, "mean bond length": {"bar": "missed, with an error in a change of 2.7% among films, against a bar of 2% and 22% for predicting no change", "least_change_taken_as_resolved": "4%"}, "mean coordination number": {"bar": "missed, with an error in a change of 13% (15% among films), against a bar of 10% and 69% for predicting no change", "least_change_taken_as_resolved": "17%"}}}, "atoms_in_the_cell": {"Hf": 16, "O": 67, "Ta": 14}, "density_g_per_cm3": 8.717, "youngs_modulus_gpa": 118.868, "mean_coordination": 6.1, "mean_bond_length_angstrom": 2.048, "formation_energy_ev_per_atom": -3.38, "static_dielectric_constant": 20.136, "refractive_index": 2.129, "tauc_gap_ev": 4.901, "bulk_modulus_gpa": 101.532, "shear_modulus_gpa": 45.548, "electronic_dielectric_constant": 4.374, "hse06_gap_between_levels_at_gamma_ev": 5.046, "failures": [], "structure_from_the_learned_potential": {"cubic_cell_side_angstrom": 10.788, "positions_angstrom": {"Hf": [[2.275, 5.53, 3.316], [1.336, 3.677, 7.295], [5.548, 6.441, 3.21], [9.872, 6.174, 3.429], [2.219, 3.352, 0.248], [7.04, 1.201, 0.494], [7.693, 8.732, 2.267], [4.931, 0.524, 2.9], [10.241, 9.404, 4.479], [9.01, 6.091, 6.67], [4.347, 7.849, 0.755], [3.054, 8.66, 4.067], [4.253, 2.394, 8.586], [5.584, 3.933, 0.948], [7.394, 3.403, 8.53], [0.79, 10.767, 7.47]], "O": [[4.078, 5.297, 4.422], [0.106, 1.859, 7.705], [6.907, 2.134, 4.275], [2.286, 3.011, 8.907], [6.753, 10.637, 2.013], [5.448, 7.058, 9.744], [3.355, 10.611, 4.317], [7.886, 5.383, 8.208], [3.435, 7.26, 2.666], [8.037, 2.288, 6.809], [7.716, 8.014, 0.324], [0.974, 9.235, 6.023], [2.318, 8.12, 0.459], [5.724, 8.26, 2.11], [10.173, 7.365, 5.164], [10.491, 6.977, 7.68], [5.353, 9.016, 7.17], [1.194, 9.005, 3.244], [2.225, 7.126, 4.989], [3.816, 10.03, 1.633], [5.109, 8.031, 4.648], [6.235, 4.474, 2.844], [2.535, 0.754, 6.708], [3.376, 3.304, 6.442], [8.692, 5.168, 4.864], [10.1, 4.163, 6.867], [0.814, 6.46, 2.063], [7.64, 2.903, 1.252], [1.083, 2.732, 5.508], [8.023, 7.831, 8.65], [4.631, 6.337, 7.153], [8.143, 9.217, 4.322], [9.021, 4.592, 2.425], [5.481, 3.891, 7.848], [2.742, 4.168, 1.973], [9.886, 10.721, 2.914], [7.447, 7.288, 6.148], [5.231, 1.407, 6.996], [6.276, 2.021, 9.559], [4.118, 3.64, 10.377], [7.516, 6.885, 3.162], [1.629, 10.301, 9.21], [4.23, 2.136, 4.061], [0.459, 4.286, 0.009], [0.901, 10.2, 0.952], [10.302, 2.315, 1.393], [5.266, 1.897, 1.432], [0.598, 5.091, 4.153], [9.717, 8.121, 2.509], [3.901, 0.858, 9.804], [10.175, 0.396, 5.668], [9.897, 9.877, 8.229], [2.084, 1.456, 0.786], [8.343, 10.63, 10.512], [6.393, 4.47, 5.406], [2.581, 8.033, 7.836], [5.888, 10.586, 4.632], [7.457, 10.34, 6.605], [10.364, 8.239, 10.602], [4.123, 9.098, 9.859], [1.501, 1.367, 3.532], [9.331, 2.685, 4.26], [6.655, 4.659, 10.217], [4.996, 5.922, 1.265], [8.908, 3.042, 9.765], [8.921, 5.712, 0.005], [1.873, 5.547, 7.053]], "Ta": [[9.917, 2.29, 5.973], [7.734, 3.815, 3.867], [4.739, 4.725, 6.176], [6.626, 1.076, 5.894], [7.417, 6.459, 9.913], [6.658, 8.838, 5.591], [1.245, 7.305, 6.674], [4.432, 7.927, 8.267], [9.023, 9.123, 9.628], [2.727, 1.602, 5.026], [2.763, 10.481, 10.666], [0.446, 0.909, 2.096], [9.471, 3.923, 0.545], [0.662, 8.242, 1.372]]}}, "structure_relaxed_by_dft": {"cubic_cell_side_angstrom": 10.717, "positions_angstrom": {"Hf": [[2.356, 5.572, 3.316], [1.258, 3.713, 7.222], [5.683, 6.443, 3.189], [9.83, 6.215, 3.42], [2.011, 3.3, 0.21], [7.257, 1.333, 0.438], [7.713, 8.852, 2.145], [5.094, 0.745, 2.814], [10.184, 9.436, 4.428], [8.832, 5.957, 6.667], [4.473, 7.845, 0.742], [3.206, 8.789, 3.827], [3.968, 2.199, 8.394], [5.057, 4.034, 0.966], [7.183, 3.221, 8.544], [0.658, 10.703, 7.526]], "O": [[4.117, 5.247, 4.368], [10.623, 1.843, 7.749], [6.785, 2.026, 4.041], [2.054, 2.982, 8.876], [6.797, 10.71, 1.944], [5.248, 6.9, 9.592], [3.231, 10.406, 4.934], [7.696, 5.208, 8.185], [3.59, 7.133, 2.529], [7.857, 2.287, 6.728], [7.556, 7.853, 0.304], [0.87, 9.25, 6.07], [2.417, 8.27, 0.54], [5.766, 8.361, 2.155], [10.192, 7.398, 5.067], [10.372, 6.882, 7.516], [5.307, 8.981, 7.075], [1.241, 9.086, 3.191], [2.265, 7.233, 4.773], [3.784, 10.04, 1.995], [5.106, 7.948, 4.587], [6.215, 4.43, 2.749], [2.464, 1.008, 7.127], [3.263, 3.338, 6.371], [8.628, 5.128, 4.739], [9.972, 4.139, 6.813], [0.885, 6.474, 2.057], [8.075, 2.683, 1.702], [1.017, 2.582, 5.547], [7.898, 7.591, 8.621], [4.673, 6.305, 7.069], [8.1, 9.218, 4.246], [9.129, 4.651, 2.364], [5.337, 3.692, 7.798], [3.013, 4.331, 1.724], [9.815, 0.093, 2.878], [7.411, 7.246, 6.046], [4.947, 1.382, 6.653], [6.263, 1.692, 9.399], [3.929, 3.463, 10.172], [7.607, 6.915, 3.078], [1.559, 10.185, 9.222], [4.102, 2.096, 4.009], [0.375, 4.391, 10.483], [0.802, 10.195, 0.926], [0.119, 2.63, 1.458], [5.468, 2.07, 1.34], [0.674, 5.086, 4.135], [9.706, 8.186, 2.46], [3.834, 0.776, 9.717], [9.993, 0.372, 5.689], [9.703, 9.798, 8.255], [2.248, 1.394, 0.883], [8.365, 10.337, 10.706], [6.383, 4.327, 5.373], [2.51, 8.0, 7.698], [5.781, 10.478, 4.508], [7.342, 10.343, 6.517], [10.345, 8.04, 10.493], [4.168, 9.07, 9.809], [1.608, 1.176, 3.676], [9.286, 2.611, 4.231], [6.45, 4.374, 10.214], [5.4, 6.069, 1.137], [8.638, 2.71, 9.972], [8.707, 5.531, 10.71], [1.875, 5.551, 6.894]], "Ta": [[9.765, 2.249, 5.998], [7.775, 3.692, 3.615], [4.747, 4.67, 6.137], [6.506, 1.116, 5.744], [7.153, 6.247, 9.898], [6.606, 8.809, 5.52], [1.18, 7.278, 6.448], [4.33, 7.902, 8.148], [8.91, 8.88, 9.617], [2.78, 1.525, 5.232], [2.705, 10.356, 10.643], [0.587, 0.957, 2.18], [9.447, 3.872, 0.584], [0.671, 8.236, 1.363]]}}, "run_times": ["melt and quench on the learned potential PET-MAD-S 1.6, 6 runs (97 to 104 atoms): 7,103 to 10,073 s each on 4 vCPUs (AMD EPYC).", "r²SCAN+rVV10 relaxation in VASP, 6 runs (97 to 104 atoms): 441 to 1,561 s each on 16 vCPUs (AMD EPYC, Intel Xeon).", "r²SCAN response to a field in VASP, 4 runs (97 to 104 atoms): 885 to 1,838 s each on 16 vCPUs (AMD EPYC, Intel Xeon).", "r²SCAN+rVV10 force constants in VASP, 4 runs (97 to 104 atoms): 678 to 905 s each on 16 vCPUs (AMD EPYC).", "r²SCAN+rVV10 elastic constants in VASP, 6 runs (97 to 104 atoms): 747 to 1,213 s each on 16 vCPUs (AMD EPYC, Intel Xeon).", "HSE06 levels in VASP, 4 runs (97 to 104 atoms): 190 to 305 s each on 16 vCPUs (Intel Xeon).", "r²SCAN optical spectrum in VASP, 4 runs (97 to 104 atoms): 444 to 623 s each on 16 vCPUs (Intel Xeon)."]}